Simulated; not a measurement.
{"formula": "C11H11N3", "space_group": "C2", "property": "refractive index and optical absorption", "method": {"name": "r²SCAN+rVV10 by independent particles, moved to HSE06's gap, without excitons, local fields, phonons or spin–orbit coupling", "program": "dft", "known_error": "In our tests on three crystals of molecules or rare-gas atoms the refractive index was 6 to 9% too high, partly because their relaxed cells are denser than the measured ones."}, "notes": ["Local fields, which are strong in a molecule or a molecular ion, would lower the index most along its bonds, and can halve the birefringence.", "The onsets rest on HSE06's gap, which is too narrow in such crystals, and leave out excitons, which lower a real edge and so take back much of that error, or reverse it. In our two tests, that gap lay 0.3 and 0.4 eV above the measured edge of absorption.", "Coordinates of k are in the reciprocal axes of the conventional cell.", "The remaining notes are on the crystal's structure and ground state.", "In a crystal of molecules, the gap in r²SCAN+rVV10 was typically 35 to 45% narrower than by G₀W₀ in our tests."], "values": {"refractive_index_at_long_wavelengths": 1.97, "electronic_permittivity": 3.89, "refractive_index_at_589_nm": 2.18, "refractive_index_at_589_nm_by_polarisation": {"perpendicular to the bc plane": 1.7, "along b": 2.02, "along c": 2.7}, "birefringence_at_long_wavelengths": 0.656, "birefringence_at_589_nm": 0.997, "abbe_number": 3.9, "onset_of_direct_absorption_at_1_per_μm_eV": 2.85, "onset_above_band_gap_eV": 0.03, "onset_of_direct_absorption_at_10_per_μm_eV": 2.9, "direct_absorption_at_589_nm_per_μm": 0, "efficiency_of_an_ideal_solar_cell_0.5_μm_thick_by_direct_absorption_percent": 5.6}, "structure": {"cell": {"a": 17.85, "b": 5.444, "c": 11.28, "beta": 124.52}, "sites": [["C", "4c", 0.0813, 0, 0.4228], ["C", "4c", 0.0841, 0.0491, 0.3035], ["C", "4c", 0.0892, 0.4671, 0.7887], ["C", "4c", 0.1202, 0.1626, 0.5376], ["C", "4c", 0.1283, 0.2648, 0.3019], ["C", "4c", 0.1423, 0.6776, 0.831], ["C", "4c", 0.1478, 0.5253, 0.0217], ["C", "4c", 0.1612, 0.484, 0.1572], ["C", "4c", 0.1628, 0.3764, 0.5363], ["C", "4c", 0.167, 0.4255, 0.4193], ["C", "4c", 0.1792, 0.7152, 0.9777], ["H", "4c", 0.0241, 0.7307, 0.1939], ["H", "4c", 0.0479, 0.8341, 0.4235], ["H", "4c", 0.0617, 0.9238, 0.1179], ["H", "4c", 0.0477, 0.3787, 0.6851], ["H", "4c", 0.0626, 0.222, 0.9071], ["H", "4c", 0.1172, 0.1224, 0.6289], ["H", "4c", 0.1527, 0.7902, 0.7628], ["H", "4c", 0.1932, 0.5036, 0.6261], ["H", "4c", 0.2029, 0.6205, 0.2405], ["H", "4c", 0.2004, 0.592, 0.4196], ["H", "4c", 0.2228, 0.8637, 0.045], ["N", "4c", 0.0396, 0.9034, 0.1824], ["N", "4c", 0.0932, 0.3772, 0.9045], ["N", "4c", 0.1238, 0.2989, 0.1758]], "relaxed_in": "r²SCAN+rVV10", "starting_structure": "a measured one from the Crystallography Open Database"}, "ground_state": {"method": "r²SCAN+rVV10", "program": "dft", "energy_above_hull_meV_per_atom": 181, "magnetic_order": "none"}, "notes_on_the_results": {"notes": ["Every transition is moved up by 0.65 eV, which makes the least direct gap 2.85 eV, as in HSE06. The band gap in HSE06 is 2.82 eV, and without phonons nothing is absorbed between the two.", "The transition across r²SCAN+rVV10's least direct gap, at the zone-boundary point k = (1, 0, 0), is weak: its Kane energy 2|p|²/m is 0.32 eV, as a mean over polarisations. The first transition at that point whose mean Kane energy is 1 eV or more lies 0.41 eV higher. But absorption is strong just above that gap, so the transition across the least direct gap doesn't describe the edge.", "Some polarisation reaches 1 per μm at 2.85 eV, and at 3.06 eV all of them do, a spread of 0.21 eV. The first polarisation lies along b and the last nearly perpendicular to the bc plane, 90° apart.", "Up to 10 eV, the mean ε₂, smoothed by 0.1 eV, has 7 peaks, of which the lowest in energy and the most prominent are 9.2 at 3.1 eV, 2.7 at 3.8 eV, 2.3 at 4.7 eV and 2.6 at 6.7 eV.", "Sunlight (AM1.5G) offers 3.0 mA/cm² above the band gap of 2.82 eV, of which a film 500 nm thick on a mirror, with no reflection at its front, absorbs 2.4. With only the radiative loss of a perfect absorber with that gap, a film's efficiency would be 5.6%."]}, "run_times": {"this_property": ["HSE06 single point with band energies (50 atoms, 24 k-points, bands at 5 k-points): 50 s on 16 vCPUs (AMD EPYC).", "r²SCAN+rVV10 single point with independent-particle optics (50 atoms, 45 k-points, 185 bands, k·p interpolation between the k-points): 31 s on 16 vCPUs (AMD EPYC).", "r²SCAN+rVV10 single point with independent-particle optics (50 atoms, 45 k-points, 1 k-point for the optics, 64 empty bands): 26 s on 16 vCPUs (AMD EPYC).", "Together these used 29 vCPU-minutes."]}}